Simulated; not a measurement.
{"material": "amorphous SiO₂/largely crystalline HfO₂ with an oxide layer of Ta, at 10.9×10¹⁴ cations/cm²", "family": "thinner and thicker dipole layers between amorphous silica and largely crystalline hafnia", "design": {"dopant": "Ta", "codopant": null, "share": 50, "cations": 12}, "added_cations_1e14_per_cm2": {"Ta": 10.88}, "method": "Learned potentials made this structure. NEP89 quenched the two films, and PET-MAD relaxed them, and then, with every mass set to 25 u, melted the middle of the stack at 5000 K, held it at 3200 K for 4.5 ps, cooled it to 1400 K in 9 ps and then to 100 K, and relaxed it. r²SCAN at 500 eV (PAW, Γ point, dipole correction) then relaxed it for up to 12 steps, towards 0.12 eV/Å. Atoms tagged 0 stayed where the potentials put them, and those tagged 2 moved as one body. The undoped stacks' and crystalline oxides' values were calculated beforehand in the DFT code, with the same PAW files. A threshold shift is the vacuum step of a blank, which is the same stack with a layer of HfO₂, less this stack's. The blank's layer has as many cations as this one. What HSE06 adds to the blank is taken from a blank with eight. No cell was tested for whether bonds still join the silica to the hafnia.", "check_against_measurements": "At this dose the method failed its check. With La, Al and Y, mean shifts from the blank were 0.37 V off, where predicting no shift gives 0.29, though the three came out in the measured order. From the stack with no layer, which wasn't the check's zero, they were 0.20 V off. The measured values were interpolated or scaled from other doses, and the other elements and quantities are unchecked at this one. Measured with Ta alone, in other stacks: about +0.1 V from a cap of unknown dose (Sato et al., VLSI Symposium 2008).", "limits": "There is no silicon channel, gate metal or fixed charge, and the layer was put at the interface by hand. The potentials have no explicit long-range electrostatics. PET-MAD's energies favour large dipoles more than r²SCAN's do, so it probably exaggerates differences between layers. The slab's free faces can set its gap. The melt's height is fixed by an assumed volume for each oxide, which the added thickness mostly repeats.", "note": "This is one small glass. Its step scatters from glass to glass by 0.6 to 1.2 V, depending on the layer, so only the mean of many is a prediction. A state's shares are as the DFT code divides it among the atoms, and another division would give other shares.", "zero_of_the_shifts": "The blank only adds HfO₂ to HfO₂, which should shift nothing, yet its vacuum step lies 0.41 ± 0.05 V from that of the stack with no layer, for an unknown cause. So the zero of these shifts is unsure by about that much, and those from the blank were mostly more negative than the measured ones. This layer's mean shift is negative from the blank and positive from the stack with no layer, so the calculation doesn't show which way it moves a threshold.", "threshold_shift_of_all_cells_V": {"mean": -0.365, "standard_error": 0.061, "cells": 128, "mean_from_the_stack_with_no_layer": 0.045}, "r2SCAN": {"vacuum_step_hafnia_less_silica_eV": -0.415, "slab_gap_eV": 3.436, "highest_filled_state_shares": {"O": 0.95, "Si": 0.0, "Hf": 0.05, "Ta": 0.0}, "lowest_empty_state_shares": {"O": 0.35, "Si": 0.01, "Hf": 0.02, "Ta": 0.62}, "threshold_shift_V": -1.524, "largest_force_left_eV_per_angstrom": 0.245, "dopants": {"Ta": {"effective_coordination_number": 4.97, "oxygen_bond_angstrom": 1.931, "share_of_its_oxygens_on_Si": 0.2, "share_of_its_oxygens_on_Hf": 0.48}}, "Si_O_Si_bridges": 43, "oxygens_on_one_Si": 10, "O_O_bonds": 0}, "structure_from_the_learned_potentials": {"cell_angstrom": [10.5, 10.5, 31.0], "elements": "O O Si O O O O Si O O O Si O O O Si O Si Si O O O O O O O Si O Si Si O O O Si O O Si O Si O Si O O O O Si O O Si O Si O O O O Si O O Si O O Si Si O O Si Si O Si Si O O O Hf O Hf O Hf Hf Hf Hf Hf O O O O O Hf O O O O O O O Hf O Hf O Hf O Hf O O Hf O Hf O Hf O O O Hf O O O O Hf O O O O O Hf O Hf Hf O O O Hf O Hf O O O O Hf O Hf O O O O O O O O Ta O O Ta Ta O Ta O Ta O O O Ta O Ta O O O O O O O O O O O Ta O O O O Ta Ta O O Ta O Ta", "tags": "011101100111100111110100110110010101000001100110000011000111101100001101111222121222221211121211222122211122121111222122121211211211111122222121111111111111111111111111111111111111111111", "positions_angstrom": [[8.967, 6.445, 8.067], [1.353, 1.696, 12.16], [1.95, 8.398, 16.368], [4.883, 6.741, 9.703], [9.405, 0.626, 7.953], [8.402, 6.866, 13.074], [4.92, 10.346, 14.994], [9.169, 3.607, 6.198], [5.308, 5.463, 5.24], [7.664, 3.856, 11.825], [6.113, 6.814, 11.983], [7.538, 7.561, 11.868], [1.981, 9.65, 12.203], [7.286, 8.563, 7.831], [1.901, 3.538, 7.48], [0.78, 2.027, 10.678], [7.527, 9.117, 12.4], [2.035, 4.306, 8.871], [9.853, 10.35, 9.29], [2.84, 9.524, 9.62], [4.008, 9.13, 7.32], [3.61, 4.701, 9.035], [6.119, 5.39, 7.672], [0.86, 5.498, 8.74], [4.317, 8.608, 11.533], [6.33, 10.333, 10.434], [3.455, 10.267, 8.315], [9.765, 2.573, 10.829], [3.231, 9.729, 11.182], [6.698, 5.622, 6.12], [3.082, 10.198, 5.158], [8.904, 10.462, 10.583], [2.336, 0.606, 7.492], [7.576, 10.431, 11.451], [7.866, 4.524, 5.773], [1.675, 3.22, 10.033], [9.377, 0.523, 6.326], [7.292, 7.122, 5.764], [1.704, 3.716, 5.878], [3.676, 7.601, 5.024], [1.979, 0.696, 5.897], [3.986, 0.664, 11.347], [6.173, 7.733, 14.934], [3.804, 6.419, 7.204], [4.608, 0.813, 8.838], [6.631, 2.642, 11.963], [9.288, 5.039, 10.225], [8.884, 2.026, 5.874], [8.414, 7.812, 8.742], [9.402, 3.874, 7.783], [4.685, 5.792, 8.395], [0.396, 0.261, 5.749], [3.541, 6.326, 12.195], [1.594, 7.652, 17.714], [2.661, 4.949, 5.315], [9.754, 5.168, 8.688], [0.123, 4.007, 5.516], [2.247, 0.544, 14.452], [9.213, 3.968, 11.421], [0.688, 0.651, 9.806], [7.937, 7.563, 10.293], [7.172, 8.71, 6.197], [1.394, 0.384, 13.106], [5.865, 2.418, 10.54], [8.358, 9.813, 5.828], [4.127, 9.036, 5.703], [3.829, 6.07, 5.621], [2.122, 2.226, 5.321], [4.685, 7.066, 11.284], [5.195, 0.977, 10.299], [5.762, 9.239, 5.531], [9.764, 8.774, 8.874], [0.322, 5.504, 18.627], [8.863, 5.329, 18.295], [0.424, 9.65, 22.359], [3.837, 9.363, 24.441], [0.336, 5.482, 25.921], [2.084, 1.527, 25.544], [3.66, 8.584, 20.588], [7.332, 4.119, 24.451], [5.443, 5.938, 21.946], [2.085, 6.779, 25.549], [9.075, 5.53, 23.969], [7.337, 7.927, 25.976], [9.073, 0.279, 23.958], [0.335, 7.925, 25.972], [3.551, 9.648, 22.243], [0.335, 4.116, 24.446], [8.076, 1.69, 21.147], [10.075, 4.36, 12.722], [7.179, 4.312, 22.166], [5.588, 8.249, 24.16], [9.273, 3.612, 17.331], [2.084, 5.528, 23.966], [0.468, 2.126, 19.082], [0.82, 0.305, 18.615], [7.332, 2.674, 25.973], [7.334, 9.365, 24.441], [9.081, 3.003, 24.157], [9.053, 5.73, 21.844], [9.084, 8.249, 24.157], [0.334, 9.364, 24.442], [7.329, 0.232, 25.915], [2.042, 4.767, 20.492], [5.555, 3.665, 14.848], [0.298, 4.486, 22.357], [9.08, 1.528, 25.543], [5.583, 3.002, 24.16], [1.939, 0.397, 21.89], [5.586, 5.531, 23.967], [7.933, 0.391, 15.287], [10.055, 0.55, 16.755], [0.559, 3.208, 20.703], [4.924, 4.39, 16.839], [3.836, 0.229, 25.914], [2.086, 3.0, 24.154], [0.335, 2.672, 25.966], [9.267, 0.207, 21.648], [5.582, 0.28, 23.956], [3.835, 7.924, 25.971], [0.571, 8.698, 15.559], [2.085, 8.25, 24.157], [0.04, 6.987, 21.866], [5.586, 6.778, 25.554], [7.244, 9.699, 19.574], [3.843, 3.463, 20.403], [5.583, 1.525, 25.544], [8.47, 6.825, 19.864], [2.499, 2.202, 21.052], [0.327, 0.232, 25.914], [7.232, 3.24, 20.484], [4.681, 9.973, 19.591], [1.802, 6.154, 21.96], [7.327, 6.824, 22.183], [2.201, 7.238, 20.139], [9.926, 10.187, 19.807], [7.332, 5.482, 25.931], [9.084, 6.78, 25.553], [3.832, 2.672, 25.973], [3.835, 4.116, 24.448], [2.082, 0.277, 23.961], [4.102, 4.275, 22.239], [3.835, 5.482, 25.923], [3.72, 6.974, 22.114], [3.063, 4.023, 18.514], [7.625, 1.506, 18.22], [7.151, 4.305, 18.708], [7.201, 6.334, 17.223], [2.121, 5.977, 18.603], [10.353, 0.009, 13.558], [6.813, 5.151, 14.509], [3.452, 0.742, 15.99], [5.942, 0.505, 18.762], [6.332, 9.537, 17.275], [7.79, 6.633, 14.882], [8.478, 8.505, 15.427], [5.662, 5.529, 18.095], [7.778, 9.358, 22.15], [7.42, 1.26, 12.348], [3.901, 2.515, 15.32], [2.866, 3.687, 16.559], [9.174, 4.256, 20.279], [9.715, 9.954, 15.242], [9.367, 5.694, 15.601], [2.413, 9.862, 16.954], [9.317, 2.79, 14.857], [5.594, 7.67, 20.548], [5.468, 2.192, 19.936], [2.265, 5.491, 16.7], [3.822, 4.902, 14.654], [6.844, 2.683, 15.94], [4.798, 1.05, 17.372], [2.986, 7.822, 15.236], [1.203, 5.863, 13.977], [7.387, 8.22, 20.664], [4.187, 6.638, 18.339], [1.347, 3.559, 15.336], [2.307, 1.903, 17.134], [5.308, 4.998, 20.077], [10.325, 4.312, 14.606], [6.52, 9.522, 15.511], [5.536, 2.937, 13.06], [0.216, 1.683, 21.923], [8.454, 2.108, 16.623], [2.127, 10.077, 20.017], [2.914, 6.337, 14.015]]}, "structure_after_r2SCAN": {"cell_angstrom": [10.5, 10.5, 31.0], "elements": "O O Si O O O O Si O O O Si O O O Si O Si Si O O O O O O O Si O Si Si O O O Si O O Si O Si O Si O O O O Si O O Si O Si O O O O Si O O Si O O Si Si O O Si Si O Si Si O O O Hf O Hf O Hf Hf Hf Hf Hf O O O O O Hf O O O O O O O Hf O Hf O Hf O Hf O O Hf O Hf O Hf O O O Hf O O O O Hf O O O O O Hf O Hf Hf O O O Hf O Hf O O O O Hf O Hf O O O O O O O O Ta O O Ta Ta O Ta O Ta O O O Ta O Ta O O O O O O O O O O O Ta O O O O Ta Ta O O Ta O Ta", "tags": "011101100111100111110100110110010101000001100110000011000111101100001101111222121222221211121211222122211122121111222122121211211211111122222121111111111111111111111111111111111111111111", "positions_angstrom": [[8.967, 6.445, 8.067], [1.363, 1.678, 12.125], [2.029, 8.418, 16.296], [4.867, 6.717, 9.721], [9.405, 0.626, 7.953], [8.464, 6.876, 13.07], [4.933, 10.374, 14.916], [9.169, 3.607, 6.198], [5.308, 5.463, 5.24], [7.694, 3.853, 11.793], [6.156, 6.783, 11.967], [7.573, 7.547, 11.881], [2.053, 9.642, 12.191], [7.286, 8.563, 7.831], [1.901, 3.538, 7.48], [0.792, 2.015, 10.648], [7.496, 9.115, 12.408], [2.035, 4.309, 8.87], [9.877, 10.328, 9.273], [2.86, 9.533, 9.628], [4.008, 9.13, 7.32], [3.611, 4.692, 9.015], [6.119, 5.39, 7.672], [0.86, 5.498, 8.74], [4.408, 8.622, 11.492], [6.392, 10.338, 10.374], [3.455, 10.267, 8.315], [9.775, 2.563, 10.78], [3.3, 9.729, 11.179], [6.698, 5.622, 6.12], [3.082, 10.198, 5.158], [8.962, 10.391, 10.591], [2.336, 0.606, 7.492], [7.612, 10.406, 11.424], [7.866, 4.524, 5.773], [1.685, 3.217, 10.023], [9.377, 0.523, 6.326], [7.292, 7.122, 5.764], [1.704, 3.716, 5.878], [3.676, 7.601, 5.024], [1.979, 0.696, 5.897], [4.059, 0.662, 11.343], [6.197, 7.684, 14.826], [3.804, 6.419, 7.204], [4.608, 0.813, 8.838], [6.68, 2.623, 11.893], [9.297, 5.051, 10.22], [8.884, 2.026, 5.874], [8.414, 7.812, 8.742], [9.402, 3.874, 7.783], [4.685, 5.792, 8.395], [0.396, 0.261, 5.749], [3.576, 6.387, 12.278], [1.672, 7.702, 17.689], [2.661, 4.949, 5.315], [9.754, 5.168, 8.688], [0.123, 4.007, 5.516], [2.226, 0.566, 14.426], [9.239, 3.956, 11.39], [0.708, 0.64, 9.775], [7.969, 7.585, 10.299], [7.172, 8.71, 6.197], [1.412, 0.363, 13.067], [5.931, 2.411, 10.464], [8.358, 9.813, 5.828], [4.127, 9.036, 5.703], [3.829, 6.07, 5.621], [2.122, 2.226, 5.321], [4.711, 7.059, 11.313], [5.245, 0.972, 10.272], [5.762, 9.239, 5.531], [9.78, 8.762, 8.825], [0.489, 5.402, 18.299], [9.006, 5.273, 18.01], [0.646, 9.374, 22.208], [4.052, 9.056, 24.27], [0.551, 5.175, 25.75], [2.3, 1.22, 25.373], [3.915, 8.232, 20.426], [7.548, 3.812, 24.28], [5.746, 5.71, 21.758], [2.301, 6.472, 25.378], [9.291, 5.222, 23.798], [7.553, 7.62, 25.805], [9.288, -0.028, 23.787], [0.55, 7.618, 25.801], [3.794, 9.334, 22.063], [0.55, 3.809, 24.275], [8.589, 1.555, 20.904], [10.117, 4.354, 12.674], [7.349, 4.036, 21.88], [5.803, 7.942, 23.989], [9.466, 3.403, 17.344], [2.299, 5.221, 23.795], [0.52, 1.375, 19.126], [0.715, -0.466, 18.68], [7.548, 2.367, 25.803], [7.55, 9.058, 24.27], [9.297, 2.696, 23.986], [9.305, 5.436, 21.652], [9.3, 7.942, 23.986], [0.549, 9.057, 24.272], [7.545, -0.075, 25.744], [2.081, 4.416, 20.235], [5.732, 3.59, 14.774], [0.507, 4.115, 22.188], [9.296, 1.222, 25.372], [5.799, 2.696, 23.989], [2.201, 0.108, 21.729], [5.802, 5.224, 23.796], [7.982, 0.343, 15.122], [10.011, 0.356, 16.734], [0.644, 2.79, 20.534], [5.114, 4.443, 16.692], [4.052, -0.078, 25.743], [2.302, 2.693, 23.984], [0.551, 2.365, 25.796], [9.498, -0.036, 21.656], [5.798, -0.027, 23.785], [4.051, 7.617, 25.8], [0.631, 8.634, 15.502], [2.301, 7.942, 23.986], [0.324, 6.635, 21.739], [5.802, 6.471, 25.383], [7.249, 9.543, 19.394], [3.954, 3.285, 20.214], [5.798, 1.218, 25.373], [8.735, 6.651, 19.591], [2.697, 1.883, 20.754], [0.542, -0.075, 25.743], [7.522, 2.961, 20.173], [4.711, 9.82, 19.472], [2.056, 5.742, 21.789], [7.636, 6.593, 21.932], [2.368, 6.926, 20.034], [9.782, 9.407, 19.876], [7.547, 5.175, 25.76], [9.299, 6.473, 25.382], [4.047, 2.365, 25.802], [4.051, 3.809, 24.277], [2.297, -0.03, 23.79], [4.199, 4.036, 22.042], [4.05, 5.175, 25.752], [3.975, 6.671, 21.908], [3.253, 4.094, 18.251], [7.685, 1.498, 18.238], [7.305, 4.325, 18.577], [7.29, 6.326, 17.041], [2.237, 5.892, 18.422], [10.38, -0.079, 13.457], [6.947, 5.081, 14.35], [3.428, 0.792, 15.973], [5.964, 0.362, 18.672], [6.396, 9.567, 17.084], [7.787, 6.599, 14.892], [8.525, 8.434, 15.373], [5.772, 5.538, 18.018], [7.922, 9.169, 22.016], [7.485, 1.257, 12.284], [4.086, 2.476, 15.228], [3.047, 3.775, 16.3], [9.44, 4.04, 20.06], [9.74, 9.859, 15.145], [9.396, 5.578, 15.66], [2.404, 9.889, 16.92], [9.483, 2.711, 14.852], [5.92, 7.464, 20.383], [5.642, 2.022, 19.869], [2.503, 5.64, 16.426], [3.942, 4.814, 14.541], [7.02, 2.64, 15.89], [4.776, 0.995, 17.348], [3.103, 7.906, 15.19], [1.214, 5.938, 13.964], [7.741, 8.097, 20.44], [4.339, 6.713, 18.27], [1.49, 3.62, 15.136], [2.372, 2.06, 16.938], [5.362, 4.862, 19.891], [10.383, 4.282, 14.544], [6.524, 9.531, 15.31], [5.579, 2.879, 12.987], [0.515, 1.381, 21.925], [8.59, 1.969, 16.618], [2.174, 9.621, 19.939], [2.948, 6.314, 14.109]]}, "run_times": ["melt and quench of 2 cells with the learned potential PET-MAD, 64 runs (186 atoms): 2,757 to 5,511 s each on 4 vCPUs (AMD EPYC, Intel Xeon).", "r²SCAN relaxation, 128 runs (186 atoms): 140 to 1,916 s each on 16 vCPUs (AMD EPYC, Intel Xeon).", "HSE06 single point, 4 runs (186 atoms): 699 to 1,373 s each on 16 vCPUs (AMD EPYC, Intel Xeon)."]}